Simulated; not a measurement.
{"step": "Ta(CH3C(CH2)CH3)Cl4* → TaCl4* + CH3C(CH2)CH3*", "face": "Al₃Ta(110)", "about": "Part of a network of reactions for the thermal atomic layer deposition of Al3Ta on itself. The slab was cut from the crystal at rev-vdW-DF2's lattice (a = 3.846, c = 8.550 Å), and is 8.1 Å thick, with its lowest 57% of atoms held and Al outermost. In rev-vdW-DF2 it had the lowest surface energy of 23 endings of 9 low-index faces that aren't polar, each in its smallest cell, at chemical potentials midway between those of the film's equilibria with its two neighbouring solids. In rev-vdW-DF2's tests of this slab with Cl, CO and an adatom, a finer k-mesh than the energies' moved an energy of adsorption by up to 0.01 eV (0.7%), a wider cell (where the site was the same) by 0.01 eV (0.6%), and more held layers by 0.04 eV (2.3%), where the percentages are of those energies' mean size.", "method": "Plane-wave PAW DFT in our DFT code. rev-vdW-DF2 made the structures and vibrations, from starts that learned potentials proposed, and r²SCAN+rVV10, optB88-vdW and RPBE are single points on those structures. optB88-vdW is close kin to rev-vdW-DF2, so their agreement shows little, and RPBE has no dispersion, so it binds large fragments too weakly. A star marks what is adsorbed. Each fragment is alone in its cell on a clean face, where a film that grows is crowded and rough. Energies are electronic, with no zero-point energy unless they say so. The slab is Al66Ta18, with its lowest 48 atoms held, in a cell of 1.40 nm² by 27.5 Å, with a dipole correction. Its k-mesh is 2×2 shifted for structures and 3×3 for energies, which are extrapolated from a Gaussian smearing of 0.2 eV. Each energy had a search for lower electronic states. rev-vdW-DF2's also tested for a magnet, and the other methods have spin only where it found one. Wavenumbers are with the slab held still, so by the reduced mass the stretch of a bond to one of its atoms is too low, by up to about half where that atom is much the lighter. Reactants and products are each at their lowest found, and apart, from runs that aren't among those timed here. Atoms count as bonded within 1.22 times the sum of their covalent radii plus 0.1 Å, and hollows of different stacking aren't told apart.", "search": "The learned potential PET-MAD began 32 scans, and refined the lowest, which it also tried at 24 other places. Another learned potential climbed from 32 copies of the lowest tops. DFT tried 2 of the lowest paths, and a lower one may exist. Moves between sites and conformers are taken to be faster than the step. One calculator jumped between all these structures, which is the likely cause of any warning on its trajectory's energy.", "known_errors": ["Against 15 barriers of small molecules on Ru, Rh, Ir and NiAl, derived from measurements (three are those of functionals that match molecular beams, one of them RPBE), the mean absolute error was 0.41 eV (46% of the mean size) in rev-vdW-DF2, 0.50 (55%) in r²SCAN+rVV10, 0.35 (39%) in optB88-vdW and 0.16 (18%) in RPBE. On average rev-vdW-DF2 put the 7 from the gas 0.56 eV (77%) too low, the 5 splittings on the surface 0.29 eV (31%) too low and the 3 recombinations 0.28 eV (22%) too high. In rev-vdW-DF2, 29 differences between them of over 0.2 eV (0.87 on average) were 58% off, and 86% had the right sign. So rev-vdW-DF2 missed our pass mark (0.2 eV and 25%, with differences under 50% off and 85% right in sign). RPBE met it. Trends between faces are barely tested. No measured case had a halogen, a precursor or a large ligand, or was on Mo or a silicide.", "In all 26 whole reactions that were checked against tabulated enthalpies (of metal halides, carbonyls and RuO₄), all four methods put the way from the gaseous precursor to the film too far uphill, by a mean 1.6 to 1.9 eV a molecule (47% to 57% of the mean size). Their spread doesn't show this error, and how it's shared among the steps is unknown.", "A random 162 steps were searched again on PET-MAD alone, about three times as hard and from another seed. In rev-vdW-DF2 its top was over 0.1 eV lower (about 14% of a typical barrier) in 24, and that much higher in 11. Only 10 of the lower ones were converged saddles that lead to the products, and those were at most 0.5 eV lower.", "As a test of the program alone, VASP made r²SCAN+rVV10 single points on the same structures for 1099 steps of smaller fragments without spin. Its barriers differed from our DFT code's by a mean 0.004 eV (0.6% of their mean size), and by at most 0.03."], "outcome": "The top is a saddle that was converged on DFT's forces, with a negative curvature along its mode. DFT relaxations from its two sides gave the structures before and after it. Those could stop at 0.05 eV/Å, so either may be a shelf and no true minimum.", "top_above_the_reactants_eV": {"rev-vdW-DF2": 0.33, "r²SCAN+rVV10": 0.24, "optB88-vdW": 0.38, "RPBE": 0.49, "range": "0.25 eV, 69% of their mean size (0.14 eV without RPBE)"}, "reaction_energy_eV": {"rev-vdW-DF2": -0.88, "r²SCAN+rVV10": -0.91, "optB88-vdW": -0.8, "RPBE": -0.79, "range": "0.12 eV, 14% of their mean size (0.11 eV without RPBE)", "signs": "agree"}, "rates": {"about": "By transition-state theory, at kT/h over the highest in free energy of the top and the two sides, with no tunnelling, diffusion or count of equivalent paths. Where two fragments meet, a constant is per site, and is to be multiplied by both coverages. The adsorbate's atoms vibrate harmonically on a rigid slab, with imaginary modes and those under 50 cm⁻¹ raised to that, which understates the entropy of what is loosely bound.", "°C": [200, 300, 400], "forward": {"rev-vdW-DF2_zero_point_change_to_the_top_eV": 0.0, "rev-vdW-DF2_prefactor_over_the_top_at_300_°C_per_s": "2.4e+12", "log10_rate_constant_per_s": {"rev-vdW-DF2": [8.8, 9.4, 9.9], "r²SCAN+rVV10": [9.7, 10.2, 10.6], "optB88-vdW": [8.3, 9.0, 9.5], "RPBE": [7.1, 8.0, 8.7], "range": [2.6, 2.2, 1.9], "range_without_RPBE": [1.4, 1.2, 1.1]}}, "backward": {"rev-vdW-DF2_zero_point_change_to_the_top_eV": 0.02, "rev-vdW-DF2_prefactor_over_the_top_at_300_°C_per_s": "2.6e+11", "log10_rate_constant_per_s": {"rev-vdW-DF2": [-1.7, 0.5, 2.1], "r²SCAN+rVV10": [-1.0, 1.2, 2.7], "optB88-vdW": [-1.4, 0.8, 2.4], "RPBE": [-2.5, -0.1, 1.6], "range": [1.5, 1.3, 1.1], "range_without_RPBE": [0.7, 0.7, 0.6]}}}, "in_rev-vdW-DF2": {"apart": {"Ta(CH3C(CH2)CH3)Cl4*": "Cl to 1 Al (×4)", "TaCl4*": "Ta to 4 Al and 1 Ta; Cl to 1 Al (×4)", "CH3C(CH2)CH3*": "no bond to the slab"}, "along_the_path": {"before": {"eV_against_the_top_on_the_structures_mesh": -0.3, "parting_Ta1–C2_Å": 2.17, "bonded": "Cl to 1 Al (×4)"}, "top": {"eV_against_the_top_on_the_structures_mesh": 0.0, "parting_Ta1–C2_Å": 2.38, "bonded": "Ta to 4 Al and 1 Ta; Cl to 1 Al (×4)"}, "after": {"eV_against_the_top_on_the_structures_mesh": -0.92, "parting_Ta1–C2_Å": 3.71, "bonded": "Ta to 4 Al and 1 Ta; Cl to 1 Al (×4)"}}, "at_the_top": {"bonds_to_the_slab_Å": {"Ta1–Al(s)": [3.25, 3.29, 3.31, 3.31], "Ta1–Ta(s)": [3.34], "Cl14–Al(s)": [2.41], "Cl15–Al(s)": [2.4], "Cl16–Al(s)": [2.32], "Cl17–Al(s)": [2.35]}, "own_bonds_Å": {"Ta1–C2": 2.38, "Ta1–C5": 2.66, "C2–C5": 1.4, "C5–C6": 1.5, "C5–C10": 1.51, "Ta1–Cl14": 2.46, "Ta1–Cl15": 2.46, "Ta1–Cl16": 2.53, "Ta1–Cl17": 2.48}, "bader_charge_e": -1.59, "bader_charges_e": {"Ta1": 1.6, "C2": -0.22, "C5": -0.1, "C6": 0.03, "C10": 0.03, "Cl14": -0.74, "Cl15": -0.74, "Cl16": -0.78, "Cl17": -0.78}, "work_function_eV": {"clean": 4.01, "with_it": 3.87}, "d_band_centre_of_the_bonded_atoms_when_clean_eV": 0.47, "moment_of_the_cell_μB": 0.58, "largest_move_of_a_slab_atom_Å": 0.1, "wavenumbers_cm-1": "243i 28 37 42 71 82 84 95 100 106 118 184 192 203 209 217 231 244 245 247 260 268 302 399 422 433 740 775 868 919 944 996 1026 1034 1248 1343 1354 1364 1420 1429 1434 1444 1501 2912 2917 2959 2971 3017 3047 3050 3099", "structure_Å": "Ta1 0.00 0.00 2.16; C2 -0.54 0.35 4.46; H3 -1.54 -0.05 4.60; H4 -0.45 1.43 4.60; C5 0.57 -0.46 4.72; C6 1.90 0.13 5.12; H7 1.98 1.20 4.92; H8 2.03 -0.02 6.21; H9 2.75 -0.39 4.63; C10 0.42 -1.90 5.12; H11 0.56 -1.97 6.22; H12 1.18 -2.55 4.66; H13 -0.58 -2.31 4.89; Cl14 1.43 1.97 2.49; Cl15 -1.52 -1.91 2.47; Cl16 -1.95 1.61 2.26; Cl17 1.94 -1.55 2.24; Ta(s) -0.03 -0.01 -1.17; Al(s) 1.38 -2.13 0.03; Al(s) -1.44 2.10 0.05; Al(s) -1.41 -2.13 0.09; Al(s) 1.35 2.11 0.09"}}, "doubts": ["Some of these results are doubtful; see the notes after them."], "notes_on_the_results": {"doubts": ["TaCl4* had the program's warning on its electronic state: unconfirmed state."]}, "run_times": ["a search for a fragment's poses with the learned potential PET-MAD (101 atoms): 811 s on 16 vCPUs (AMD EPYC).", "a search for a step's saddles with the learned potential PET-MAD (101 atoms): 1,226 s on 16 vCPUs (AMD EPYC).", "rev-vdW-DF2 search for a saddle and its ends in our DFT code, with the learned potential PET-MAD choosing the steps (101 atoms): 2,777 s on 16 vCPUs (Intel Xeon).", "rev-vdW-DF2 relaxation of a slab in our DFT code (84 atoms): 35 s on 16 vCPUs (AMD EPYC).", "rev-vdW-DF2 single point on a slab in our DFT code, with a search for lower electronic states, 2 runs (84 atoms): 17 to 232 s each on 16 vCPUs (AMD EPYC).", "r²SCAN+rVV10 single point on a slab in our DFT code, with a search for lower electronic states (84 atoms): 101 s on 16 vCPUs (AMD EPYC).", "optB88-vdW single point on a slab in our DFT code, with a search for lower electronic states (84 atoms): 38 s on 16 vCPUs (AMD EPYC).", "RPBE single point on a slab in our DFT code, with a search for lower electronic states (84 atoms): 43 s on 16 vCPUs (AMD EPYC).", "searches for saddles and their ends with a learned potential, and not DFT (101 atoms): 27 s on one shared H100.", "rev-vdW-DF2 single point on a slab in our DFT code, with a search for lower electronic states (101 atoms): 255 s on 32 vCPUs (Intel Xeon).", "r²SCAN+rVV10 single point on a slab in our DFT code, with a search for lower electronic states (101 atoms): 664 s on 32 vCPUs (Intel Xeon).", "optB88-vdW single point on a slab in our DFT code, with a search for lower electronic states (101 atoms): 125 s on 32 vCPUs (AMD EPYC).", "RPBE single point on a slab in our DFT code, with a search for lower electronic states (101 atoms): 107 s on 32 vCPUs (AMD EPYC).", "rev-vdW-DF2 force constants of an adsorbate by finite differences in our DFT code, 3 runs (101 atoms): 1,142 to 1,516 s each on 16 vCPUs (AMD EPYC)."]}